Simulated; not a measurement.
{"formula": "Ca5(BO3)3F", "space_group": "Cm", "property": "relaxed structure and ground state", "method": {"name": "PBE", "program": "VASP 6.6.1", "in_general": "The crystal is relaxed with density functional theory in VASP, a plane-wave PAW code, using PBE, a GGA functional, with spin. DFT starts from a learned potential's guess (PET-MAD or PET-OMat) where that lies near the starting structure, and from the starting structure too where the guess goes far. A few collinear magnetic orders are tried wherever a moment survives, and the relaxation keeps the starting symmetry unless such an order lowers it. All this is at 0 K, for perfectly ordered crystals, without zero-point energy, spin–orbit coupling, a Hubbard U or long-range dispersion forces. VASP gives the energies, forces and stresses, and our own optimiser moves the atoms and the cell, with the stress corrected for the finite cutoff."}, "values": {"volume_Å3_per_atom": 12.91, "density_g_per_cm3": 2.83, "formation_energy_eV_per_atom": -3.0, "band_gap_eV": 4.27, "least_direct_gap_eV": 4.27, "magnetic_order": "none"}, "structure": {"cell": {"a": 8.182, "b": 16.205, "c": 3.567, "beta": 100.79}, "sites": [["Ca", "2a", 0, 0, 0], ["Ca", "4b", 0.1094, 0.3818, 0.2879], ["Ca", "4b", 0.2324, 0.1779, 0.6316], ["B", "2a", 0.3523, 0, 0.6717], ["B", "4b", 0.4158, 0.3035, 0.0424], ["O", "2a", 0.1802, 0, 0.5857], ["O", "4b", 0.0533, 0.1457, 0.0566], ["O", "4b", 0.2604, 0.3266, 0.8414], ["O", "4b", 0.4283, 0.2275, 0.2258], ["O", "4b", 0.4387, 0.0741, 0.7155], ["F", "2a", 0.7932, 0, 0.3868]], "relaxed_in": "PBE", "starting_structure": "a measured one from the Crystallography Open Database", "before_relaxation": {"space_group": "Cm", "cell": {"a": 8.129, "b": 16.051, "c": 3.539, "beta": 100.94}, "sites": [["Ca", "2a", 0, 0, 0], ["Ca", "4b", 0.1125, 0.3825, 0.2958], ["Ca", "4b", 0.2343, 0.1782, 0.6337], ["B", "2a", 0.3556, 0, 0.674], ["B", "4b", 0.42, 0.3043, 0.047], ["O", "2a", 0.1826, 0, 0.581], ["O", "4b", 0.0566, 0.1439, 0.055], ["O", "4b", 0.263, 0.3278, 0.843], ["O", "4b", 0.4359, 0.2293, 0.235], ["O", "4b", 0.444, 0.0737, 0.722], ["F", "2a", 0.7952, 0, 0.388]]}}, "measured": ["Measured at an unlisted temperature: a = 8.129 Å, b = 16.051 Å, c = 3.539 Å and β = 100.94° (Acta Crystallographica C 45, 1861, 1989; COD 2018872). The relaxed volume is 2.5% larger. In the measured cell, the relaxed fractional coordinates put every atom within 0.05 Å of its measured place."], "notes_on_the_results": {"notes": ["Relaxed Ca₅(BO₃)₃F: space group Cm, 18 atoms in the primitive cell, 12.91 Å³ per atom, 2.83 g/cm³", "Neighbours: Ca1 has 4 O (1 at 2.27, 1 at 2.32 and 2 at 2.40 Å) and 2 F at 2.38 and 2.50 Å [CaO₄F₂ octahedron, angles 81 to 102°]. Ca2 has 5 O at 2.29 to 2.37 Å and 1 F at 2.42 Å [CaO₅F octahedron, angles 80 to 100°]. Ca3 has 8 O (6 at 2.35 to 2.54 and 2 at 2.91 to 3.05 Å). B1 and B2 have 3 O at 1.38 to 1.39 Å. O1 has 1 B at 1.38 Å and 4 Ca (1 at 2.27, 1 at 2.32 and 2 at 2.91 Å). O2, O3 and O5 have 1 B at 1.39 Å and 3 Ca at 2.30 to 2.52 Å. O4 has 1 B at 1.39 Å and 4 Ca (3 at 2.29 to 2.54 and 1 at 3.05 Å). F has 4 Ca (1 at 2.38, 2 at 2.42 and 1 at 2.50 Å). The shortest Ca–B distance is 2.78 Å and Ca–Ca 3.57 Å.", "Formation energy: −3.000 eV per atom, from fcc Ca (space group Fm-3m), α-rhombohedral B (space group R-3m), O₂ molecules and F₂ molecules.", "Magnetism: no moments survive from a start with parallel spins.", "Band gap (PBE): 4.27 eV, direct, at Γ."]}, "run_times": {"this_calculation": ["VASP, PBE single point, 2 runs (18 atoms): 29 s (20 k-points, spin-polarised, light settings) and 64 s (84 k-points) on 32 vCPUs.", "The learned potential PET-OMat, finite-difference Hessian to precondition DFT's relaxation (18 atoms): 14 s on 4 vCPUs (AMD EPYC).", "VASP, PBE relaxation (18 atoms, 20 k-points, 3 steps): 49 s on 32 vCPUs (AMD EPYC).", "VASP, PBE single point with band energies (18 atoms, 48 k-points, bands at 99 k-points): 91 s on 32 vCPUs (Intel Xeon).", "Together these used 2.1 vCPU-hours."]}}